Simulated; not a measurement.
{"formula": "BaLa2In2S7", "space_group": "Pbam", "property": "band gap under pressure", "method": {"name": "r²SCAN, from cells of slightly less and more volume with the shape and atoms relaxed, at 0 K", "program": "dft", "known_error": "In our tests of r²SCAN on nine mostly stiff crystals without moments, the gap's dE/d ln V was on average 1.0 eV from the measured one and its dE/dP 7 meV per GPa, though a soft crystal's error per GPa can be many times that."}, "notes": ["The remaining notes are on the crystal's structure and ground state.", "The gap in r²SCAN is typically 20 to 30% too narrow, by our tests."], "structure": {"cell": {"a": 11.678, "b": 12.505, "c": 4.09}, "sites": [["Ba", "2a", 0, 0, 0], ["La", "4g", 0.1195, 0.3551, 0], ["In", "4h", 0.2087, 0.6212, 0.5], ["S", "2d", 0, 0.5, 0.5], ["S", "4g", 0.1402, 0.7141, 0], ["S", "4h", 0.0861, 0.1944, 0.5], ["S", "4h", 0.2136, 0.9373, 0.5]], "relaxed_in": "r²SCAN", "starting_structure": "a calculated one from the Open Quantum Materials Database"}, "values": {"gap_slope_with_pressure_meV_per_GPa": -27.3, "gap_slope_with_log_volume_eV": 1.53, "least_direct_gap_slope_with_log_volume_eV": 1.53, "hydrostatic_bulk_modulus_GPa": 56.2}, "ground_state": {"method": "r²SCAN", "program": "dft", "energy_above_hull_meV_per_atom": 0, "band_gap_eV": 1.77, "magnetic_order": "none"}, "notes_on_the_results": {"notes": ["With 2% less and more volume (steps of 0.02 in ln V), and the shape and atoms relaxed, the pressure changes by +1.18 and −1.07 GPa, which is a bulk modulus of 56.2 GPa. Each 1% of volume changes a by 0.39%, b by 0.39% and c by 0.22%.", "The r²SCAN gap changes by −32 meV when squeezed and by +29 meV when stretched, so dE/d ln V is 1.53 eV and dE/dP is −27.3 meV per GPa.", "The gap stays direct, so the least direct gap has nearly the same slope."]}, "run_times": {"this_property": ["r²SCAN relaxation in a fixed cell, 6 runs (24 atoms, 84 k-points): from 20 s (4 steps) to 2.7 min (5 steps) on 16 vCPUs, summing to 6.5 min.", "r²SCAN single point with band energies, 3 runs (24 atoms, 20 k-points, bands at 14 k-points): 8 to 20 s each on 16 vCPUs, summing to 38 s.", "Together these used 1.9 vCPU-hours."]}}